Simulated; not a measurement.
{"material": "amorphous Ga₀.₆Si₀.₄O₁.₀₃N₀.₄₄ on GaN", "family": "amorphous insulators on GaN and silicon carbide", "design": {"channel": "GaN", "host": "Ga", "guest": "Si", "share": 0.4, "nitrogen": 0.3}, "what": "one cell of amorphous Ga₀.₆Si₀.₄O₁.₀₃N₀.₄₄", "formula": "Ga30N22O52Si20", "method": "Quenched from the melt with the learned potential PET-MAD, which also gave the vibrations, and relaxed with its cell in r²SCAN (our DFT code). The gap with vibrations is from one snapshot, so its difference from the gap at rest is noisy. A gap is at Γ. It passes over one filled level for every 20 anions, and up to as many empty ones that are spread over fewer than ten atoms. The optical permittivity is from r²SCAN in VASP.", "check_against_measurements": {"summary": "Barriers for holes were compared with 18 photoemission values from three groups, mostly of simple oxides on GaN. A change of insulator within one group's values was 0.63 eV off, against 1.03 eV for predicting no change, but among the metal oxides alone it was hardly better than predicting no change. Barriers for electrons failed the same check (1.6 eV off, no better than no change), and oxynitrides, the interface's own dipole and the other properties are unchecked.", "properties": {"barrier for holes": {"bar": "missed, with an error in a change of 0.63 eV, where 0.5 was allowed and predicting no change gives 1.03", "least_change_taken_as_resolved": "0.65 eV"}}, "failed": {"barrier for electrons": "an error in a change of 1.63 eV, against a bar of 0.50 and 1.60 for predicting no change"}}, "known_limit": "Against 12 measured cases on GaN and SiC, ten of this method's conduction edges were within about 0.8 eV, as often high as low. MgO's was about 3 eV too low, and that of an oxide of Al and Ti 1.5 eV too high. So a change in the barrier for electrons between insulators was no better than predicting none.", "caveats": ["By our own rule, a cell is partly crystallised if its cations' strongest Bragg peak is over half a perfect crystal's. Glassy ones have 0.15 to 0.4 of it, and some lie between.", "The hybrid's gaps of these glasses can miss those of real films by about 2 eV either way. Silica's is 9.9 eV against a measured 8.9 (Afanas'ev and Stesmans, 2000), and MgO's barriers on GaN are 2.3 eV for holes and 0.1 for electrons, against a measured 1.2 and 2.8 (Supardan and colleagues, 2019)."], "quench_ps": 14.7, "partly_crystallised": false, "density_g_cm3": 3.893, "optical_permittivity_zz": 3.237, "gap_ev": {"r2scan": 3.073, "hse06": 4.093, "dielectric_dependent_pbe0": 5.376, "dielectric_dependent_pbe0_with_vibrations": 4.96}, "cations": {"Ga": {"anions_around": 4.1, "median_bond_angstrom": 1.897}, "Si": {"anions_around": 4.0, "median_bond_angstrom": 1.657}}, "largest_force_left_ev_angstrom": 0.026, "structure_from_learned_potential": {"lattice_angstrom": [[11.758, 0.0, 0.0], [0.0, 11.758, 0.0], [0.0, 0.0, 11.758]], "sites_fractional": [["O", 0.7535, 0.6864, 0.0578], ["O", 0.9058, 0.4339, 0.3478], ["Si", 0.6369, 0.1857, 0.2407], ["N", 0.7669, 0.4653, 0.5649], ["Ga", 0.0235, 0.5584, 0.09], ["O", 0.3117, 0.8454, 0.3952], ["O", 0.612, 0.6859, 0.8544], ["Ga", 0.6873, 0.4069, 0.0746], ["Ga", 0.7419, 0.9903, 0.4057], ["O", 0.1976, 0.6355, 0.8413], ["O", 0.3987, 0.7171, 0.8149], ["O", 0.0038, 0.3916, 0.8217], ["Si", 0.5425, 0.3149, 0.4472], ["Ga", 0.5892, 0.6665, 0.1063], ["O", 0.6222, 0.2788, 0.3427], ["Ga", 0.0063, 0.3168, 0.9607], ["O", 0.8958, 0.9786, 0.3687], ["Si", 0.6862, 0.7512, 0.3239], ["O", 0.8232, 0.6638, 0.7632], ["Ga", 0.183, 0.9029, 0.2897], ["N", 0.5549, 0.5128, 0.0678], ["O", 0.7644, 0.9197, 0.8763], ["O", 0.2173, 0.0196, 0.9009], ["Ga", 0.2503, 0.9466, 0.0315], ["O", 0.4077, 0.3391, 0.6993], ["O", 0.7215, 0.2517, 0.1523], ["Ga", 0.948, 0.7302, 0.6849], ["O", 0.6091, 0.4908, 0.7396], ["N", 0.6719, 0.8455, 0.4326], ["N", 0.402, 0.983, 0.0885], ["O", 0.6251, 0.3188, 0.9483], ["Ga", 0.5766, 0.4691, 0.8938], ["Ga", 0.1767, 0.7391, 0.7184], ["O", 0.6561, 0.8453, 0.6714], ["O", 0.0035, 0.2048, 0.4677], ["O", 0.852, 0.2747, 0.9797], ["Ga", 0.9859, 0.9528, 0.1016], ["Si", 0.2452, 0.6967, 0.1101], ["O", 0.7824, 0.8075, 0.2379], ["N", 0.1564, 0.3423, 0.3486], ["Ga", 0.1321, 0.5365, 0.5391], ["O", 0.5425, 0.0786, 0.4911], ["Si", 0.1849, 0.1524, 0.881], ["Si", 0.1101, 0.2921, 0.4769], ["N", 0.2853, 0.1762, 0.1944], ["O", 0.247, 0.8293, 0.6156], ["Si", 0.4018, 0.0945, 0.1862], ["O", 0.761, 0.2798, 0.7671], ["Si", 0.4152, 0.102, 0.4445], ["O", 0.6384, 0.9646, 0.0629], ["Ga", 0.3371, 0.5971, 0.8921], ["O", 0.0669, 0.5925, 0.4067], ["Ga", 0.0995, 0.3135, 0.7064], ["Ga", 0.299, 0.3096, 0.2795], ["O", 0.2126, 0.4117, 0.7763], ["O", 0.5065, 0.7789, 0.0209], ["N", 0.861, 0.0353, 0.0689], ["N", 0.1044, 0.2003, 0.9921], ["N", 0.1403, 0.6273, 0.1776], ["Ga", 0.8249, 0.6139, 0.9191], ["Ga", 0.8615, 0.1822, 0.1204], ["O", 0.4137, 0.0383, 0.3183], ["N", 0.9252, 0.6292, 0.2183], ["O", 0.1098, 0.9915, 0.4025], ["N", 0.9546, 0.8056, 0.0648], ["Ga", 0.6726, 0.6398, 0.7175], ["Si", 0.8544, 0.7404, 0.1407], ["O", 0.1102, 0.1735, 0.7667], ["N", 0.339, 0.6071, 0.0533], ["N", 0.4061, 0.2552, 0.4359], ["Si", 0.515, 0.9285, 0.0144], ["Si", 0.6015, 0.808, 0.5527], ["O", 0.0473, 0.8089, 0.7938], ["Ga", 0.9954, 0.1008, 0.3556], ["Ga", 0.1388, 0.1519, 0.1382], ["Ga", 0.048, 0.7584, 0.9428], ["N", 0.7328, 0.6131, 0.3535], ["O", 0.1986, 0.789, 0.0093], ["O", 0.5328, 0.4494, 0.4622], ["O", 0.7551, 0.0872, 0.5277], ["Si", 0.0571, 0.6602, 0.291], ["O", 0.3688, 0.4078, 0.1776], ["O", 0.9266, 0.8168, 0.5615], ["Ga", 0.6925, 0.3754, 0.6702], ["Si", 0.5076, 0.7735, 0.8734], ["O", 0.2805, 0.4992, 0.533], ["Ga", 0.6436, 0.9579, 0.7808], ["Si", 0.7367, 0.2496, 0.8971], ["O", 0.2939, 0.7937, 0.1997], ["N", 0.07, 0.6212, 0.6639], ["O", 0.0191, 0.4041, 0.1055], ["Si", 0.6371, 0.1257, 0.5815], ["O", 0.7402, 0.4886, 0.9335], ["N", 0.9905, 0.193, 0.2204], ["N", 0.5135, 0.9174, 0.8685], ["O", 0.7059, 0.1198, 0.9245], ["N", 0.0449, 0.3943, 0.5655], ["O", 0.3341, 0.0241, 0.5259], ["O", 0.208, 0.2571, 0.5687], ["N", 0.9883, 0.6036, 0.9393], ["Ga", 0.6588, 0.541, 0.4746], ["Ga", 0.9015, 0.4228, 0.5105], ["Ga", 0.0764, 0.5336, 0.8075], ["N", 0.1367, 0.9834, 0.1496], ["Si", 0.3372, 0.8845, 0.5307], ["N", 0.5575, 0.7372, 0.2523], ["O", 0.6942, 0.0717, 0.2829], ["O", 0.6141, 0.6657, 0.5705], ["O", 0.6145, 0.0902, 0.7085], ["N", 0.4044, 0.4448, 0.9121], ["O", 0.3044, 0.2294, 0.873], ["O", 0.0638, 0.796, 0.3235], ["Ga", 0.0249, 0.3481, 0.2571], ["Ga", 0.333, 0.3579, 0.5632], ["O", 0.611, 0.2678, 0.5677], ["O", 0.517, 0.1706, 0.1746], ["Ga", 0.4236, 0.8074, 0.2868], ["Si", 0.8287, 0.5336, 0.2794], ["Ga", 0.9954, 0.8825, 0.4466], ["Si", 0.3345, 0.3508, 0.8152], ["Si", 0.4089, 0.481, 0.0713], ["Si", 0.7505, 0.0021, 0.9846], ["O", 0.7826, 0.4661, 0.174], ["O", 0.4661, 0.8371, 0.5472]]}, "structure_after_r2scan": {"lattice_angstrom": [[11.715, 0.271, 0.102], [0.271, 11.895, 0.275], [0.102, 0.275, 11.625]], "sites_fractional": [["O", 0.7543, 0.6865, 0.0531], ["O", 0.8985, 0.4302, 0.3499], ["Si", 0.6303, 0.1872, 0.2309], ["N", 0.7622, 0.4763, 0.5713], ["Ga", 0.0265, 0.555, 0.0907], ["O", 0.32, 0.8686, 0.3776], ["O", 0.6112, 0.6846, 0.8468], ["Ga", 0.6924, 0.4061, 0.0749], ["Ga", 0.7373, 0.9877, 0.3999], ["O", 0.2011, 0.6389, 0.8336], ["O", 0.3972, 0.7314, 0.8162], ["O", 0.0051, 0.3965, 0.8258], ["Si", 0.5408, 0.3199, 0.4422], ["Ga", 0.5898, 0.657, 0.1108], ["O", 0.6084, 0.2763, 0.3316], ["Ga", 0.0074, 0.3174, 0.966], ["O", 0.8927, 0.9779, 0.3624], ["Si", 0.6818, 0.7564, 0.3179], ["O", 0.8225, 0.6592, 0.7614], ["Ga", 0.1796, 0.8944, 0.2948], ["N", 0.5544, 0.5093, 0.0678], ["O", 0.7733, 0.9256, 0.876], ["O", 0.2429, 0.0275, 0.916], ["Ga", 0.252, 0.9372, 0.043], ["O", 0.4105, 0.3419, 0.6998], ["O", 0.7227, 0.2559, 0.1512], ["Ga", 0.9438, 0.7264, 0.6822], ["O", 0.6052, 0.4892, 0.7395], ["N", 0.6642, 0.8495, 0.4247], ["N", 0.4116, 0.9625, 0.117], ["O", 0.6291, 0.3227, 0.9475], ["Ga", 0.5769, 0.4709, 0.8958], ["Ga", 0.1728, 0.7383, 0.7043], ["O", 0.6517, 0.8569, 0.6644], ["O", 0.0083, 0.1982, 0.478], ["O", 0.856, 0.2701, 0.9797], ["Ga", 0.9876, 0.9441, 0.1076], ["Si", 0.2417, 0.6918, 0.1113], ["O", 0.7819, 0.8093, 0.2316], ["N", 0.1506, 0.3361, 0.3486], ["Ga", 0.1272, 0.5317, 0.5382], ["O", 0.5363, 0.0805, 0.5198], ["Si", 0.1979, 0.1576, 0.8924], ["Si", 0.108, 0.2879, 0.4822], ["N", 0.2843, 0.1659, 0.2056], ["O", 0.2374, 0.8295, 0.595], ["Si", 0.4093, 0.0933, 0.1939], ["O", 0.7685, 0.2806, 0.7664], ["Si", 0.419, 0.1097, 0.4536], ["O", 0.645, 0.9542, 0.0644], ["Ga", 0.3412, 0.6061, 0.8892], ["O", 0.0481, 0.5849, 0.4089], ["Ga", 0.0997, 0.3162, 0.7131], ["Ga", 0.2956, 0.3032, 0.2811], ["O", 0.2125, 0.4151, 0.7761], ["O", 0.5076, 0.7743, 0.0204], ["N", 0.8641, 0.0328, 0.0718], ["N", 0.11, 0.2009, 0.0013], ["N", 0.1383, 0.6202, 0.179], ["Ga", 0.8281, 0.6102, 0.9198], ["Ga", 0.8629, 0.1751, 0.1242], ["O", 0.444, 0.0551, 0.3281], ["N", 0.922, 0.6264, 0.2141], ["O", 0.1023, 0.977, 0.4105], ["N", 0.9538, 0.8058, 0.0591], ["Ga", 0.6766, 0.6281, 0.7132], ["Si", 0.8515, 0.7406, 0.1336], ["O", 0.1227, 0.1772, 0.7771], ["N", 0.3381, 0.6055, 0.0517], ["N", 0.4056, 0.2612, 0.4397], ["Si", 0.5238, 0.9191, 0.019], ["Si", 0.5962, 0.8147, 0.5509], ["O", 0.042, 0.8078, 0.7825], ["Ga", 0.9913, 0.0969, 0.3696], ["Ga", 0.1377, 0.1443, 0.1491], ["Ga", 0.0474, 0.7578, 0.9359], ["N", 0.7316, 0.6186, 0.3537], ["O", 0.1959, 0.7888, 0.0078], ["O", 0.5346, 0.4531, 0.453], ["O", 0.7546, 0.0869, 0.5146], ["Si", 0.0493, 0.6551, 0.2895], ["O", 0.3672, 0.3983, 0.1747], ["O", 0.909, 0.8093, 0.5554], ["Ga", 0.6896, 0.3736, 0.6688], ["Si", 0.5093, 0.7774, 0.8703], ["O", 0.2764, 0.4949, 0.5237], ["Ga", 0.6502, 0.9585, 0.7797], ["Si", 0.7409, 0.2494, 0.8989], ["O", 0.2871, 0.7805, 0.2014], ["N", 0.071, 0.6205, 0.6603], ["O", 0.0151, 0.4025, 0.107], ["Si", 0.6438, 0.1292, 0.5839], ["O", 0.7447, 0.4882, 0.934], ["N", 0.9869, 0.1886, 0.2285], ["N", 0.52, 0.9197, 0.8716], ["O", 0.7067, 0.1239, 0.9346], ["N", 0.0411, 0.3918, 0.5684], ["O", 0.3255, 0.0315, 0.52], ["O", 0.209, 0.2574, 0.5749], ["N", 0.9928, 0.6045, 0.9378], ["Ga", 0.6511, 0.5486, 0.4743], ["Ga", 0.8997, 0.4352, 0.5135], ["Ga", 0.0836, 0.5338, 0.8083], ["N", 0.1352, 0.978, 0.1553], ["Si", 0.3325, 0.8931, 0.5182], ["N", 0.5572, 0.739, 0.2465], ["O", 0.691, 0.0728, 0.2744], ["O", 0.6109, 0.6729, 0.5716], ["O", 0.6381, 0.1002, 0.717], ["N", 0.4045, 0.4489, 0.911], ["O", 0.3118, 0.2371, 0.8833], ["O", 0.0599, 0.788, 0.3218], ["Ga", 0.0175, 0.3408, 0.26], ["Ga", 0.3306, 0.355, 0.5646], ["O", 0.6173, 0.2712, 0.5611], ["O", 0.5169, 0.1704, 0.1552], ["Ga", 0.4258, 0.8318, 0.2504], ["Si", 0.8241, 0.5353, 0.2786], ["Ga", 0.9868, 0.8729, 0.4429], ["Si", 0.3383, 0.3568, 0.8186], ["Si", 0.4088, 0.4783, 0.0702], ["Si", 0.7558, 0.002, 0.9864], ["O", 0.7741, 0.4726, 0.1768], ["O", 0.4593, 0.8429, 0.5478]]}, "run_times": ["r²SCAN and HSE06 on the channel's crystal in our DFT code (4 atoms): 11 s on 16 vCPUs (Intel Xeon).", "melt, quench and vibrations of the glass with PET-MAD, 6 runs (124 atoms): 1,960 to 2,865 s each on 4 vCPUs (AMD EPYC).", "r²SCAN relaxation of the glass in our DFT code, 6 runs (124 atoms): 191 to 854 s each on 16 vCPUs (AMD EPYC, Intel Xeon).", "levels of the glass in our DFT code, once with HSE06 and twice with dielectric-dependent PBE0, 6 runs (124 atoms): 602 to 802 s each on 16 vCPUs (Intel Xeon).", "melt and quench of the insulator on the channel with PET-MAD, 10 runs (312 atoms): 718 to 1,757 s each on 16 vCPUs (AMD EPYC, Intel Xeon).", "r²SCAN relaxation of the stack in our DFT code, 10 runs (402 atoms): 691 to 1,181 s each on 16 vCPUs (AMD EPYC, Intel Xeon)."]}